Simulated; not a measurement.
{"formula": "CsGa3", "space_group": "I-4m2", "property": "Seebeck coefficient against doping and temperature", "of": {"carriers": "holes"}, "method": {"name": "Boltzmann equation at a constant relaxation time, on r²SCAN's bands with spin–orbit coupling", "program": "The DFT code and BoltzTraP2 26.3.1", "known_error": "In our tests on 18 doped crystals with gaps under 1 eV in r²SCAN, it missed 76 measured coefficients by 24 μV/K in the median, and nine in ten by under 100."}, "notes": ["BoltzTraP2 interpolated the bands from 616 k-points that symmetry leaves distinct, and misses further points near the edges by about 3 meV.", "Each mass is that of one parabolic band with as many holes and the same conductivity or Seebeck coefficient. Those are of the holes alone, and count the undoped crystal's own among them.", "The values without an axis are for grains of all orientations side by side.", "While one sign of carrier conducts, the coefficient depends on how the relaxation time changes with energy, and not on its length. The second set of values has scattering in proportion to the density of states, which in doped crystals missed measurements by more, nearly always falling short, and sometimes had the wrong sign.", "The highest power factor is sought among the dopings of 10¹⁷ to 10²¹ per cm³ that give the coefficient the carriers' own sign, and leave the Fermi level within 0.5 eV of the gap.", "Doping only moves the Fermi level in the static crystal's bands, which is crude at 10²¹ per cm³. Phonon drag and polarons are left out, and whether the crystal can be so doped or so heated isn't calculated."], "caution": "Some of these results are doubtful; see the notes after them.", "values": {"net_doping_per_cm3": [1e+18, 1e+19, 1e+20, 1e+21], "seebeck_coefficient_microvolt_per_K": {"300 K": [538, 349, 170, 49], "600 K": [94, 318, 250, 81], "900 K": [35, 85, 246, 105]}, "seebeck_coefficient_with_scattering_by_density_of_states_microvolt_per_K": {"300 K": [442, 269, 107, 3], "600 K": [-132, 104, 179, 45], "900 K": [-99, -72, 137, 85]}, "seebeck_coefficient_by_axis_microvolt_per_K": {"a": {"300 K": [539, 349, 170, 50], "600 K": [131, 334, 252, 84], "900 K": [69, 118, 255, 107]}, "c": {"300 K": [533, 349, 167, 28], "600 K": [-124, 180, 232, 53], "900 K": [-152, -113, 162, 78]}}, "conductivity_over_relaxation_time_1e18_per_ohm_m_s": {"300 K": [0.13, 1.2, 12, 79], "600 K": [0.85, 1.3, 9.4, 66], "900 K": [3.9, 3.9, 8.3, 56]}, "conductivity_over_relaxation_time_by_axis_1e18_per_ohm_m_s": {"a": {"300 K": [0.17, 1.7, 16, 110], "600 K": [1.1, 1.7, 13, 92], "900 K": [4.9, 5.1, 11, 78]}, "c": {"300 K": [0.036, 0.35, 3.3, 19], "600 K": [0.37, 0.41, 2.5, 15], "900 K": [1.8, 1.7, 2.2, 12]}}, "undoped_seebeck_coefficient_microvolt_per_K": {"300 K": 43, "600 K": 50, "900 K": 29}, "undoped_seebeck_coefficient_with_scattering_by_density_of_states_microvolt_per_K": {"300 K": -314, "600 K": -155, "900 K": -102}, "undoped_seebeck_coefficient_by_axis_microvolt_per_K": {"a": {"300 K": 84, "600 K": 88, "900 K": 64}, "c": {"300 K": -210, "600 K": -160, "900 K": -156}}, "undoped_conductivity_over_relaxation_time_1e18_per_ohm_m_s": {"300 K": 0.016, "600 K": 0.84, "900 K": 3.9}, "undoped_conductivity_over_relaxation_time_by_axis_1e18_per_ohm_m_s": {"a": {"300 K": 0.02, "600 K": 1.1, "900 K": 4.9}, "c": {"300 K": 0.0067, "600 K": 0.39, "900 K": 1.8}}, "undoped_carriers_of_each_sign_per_cm3": {"300 K": 6.1e+16, "600 K": 4.3e+18, "900 K": 2.5e+19}, "fermi_level_below_the_valence_band_top_eV": {"300 K": [-0.09, -0.03, 0.04, 0.18], "600 K": [-0.18, -0.13, -0.01, 0.16], "900 K": [-0.2, -0.18, -0.08, 0.14]}, "conductivity_mass_in_electron_masses": {"300 K": [0.22, 0.23, 0.24, 0.36], "600 K": [0.29, 0.29, 0.3, 0.43], "900 K": [0.37, 0.37, 0.38, 0.51]}, "seebeck_mass_in_electron_masses": {"300 K": [1.5, 1.5, 1.6, 1.6], "600 K": [1.6, 1.6, 1.6, 1.4], "900 K": [1.5, 1.5, 1.5, 1.3]}, "highest_power_factor_over_relaxation_time_1e10_W_per_m_K2_s": {"300 K": 35, "600 K": 71, "900 K": 83}, "doping_at_that_power_factor_per_cm3": {"300 K": 2e+20, "600 K": 3e+20, "900 K": 4e+20}, "seebeck_coefficient_at_that_power_factor_microvolt_per_K": {"300 K": 135, "600 K": 168, "900 K": 173}, "gap_of_these_bands_eV": 0.3}, "structure": {"cell": {"a": 6.396, "c": 15.265}, "sites": [["Cs", "2a", 0, 0, 0], ["Cs", "4f", 0, 0.5, 0.1274], ["Ga", "2b", 0, 0, 0.5], ["Ga", "8i", 0.2091, 0, 0.2253], ["Ga", "8i", 0.3077, 0, 0.389]], "relaxed_in": "r²SCAN", "starting_structure": "a calculated one from the Materials Project"}, "ground_state": {"method": "r²SCAN", "program": "dft", "energy_above_hull_meV_per_atom": 0, "magnetic_order": "none"}, "notes_on_the_results": {"notes": ["The undoped crystal's own electrons and holes change the coefficient by 10 μV/K or more up to 10¹⁹ per cm³ at 600 K and up to 10²⁰ at 900 K, and the second set's often at heavier doping and lower temperature too. Those values hang on the gap, and on giving electrons and holes the same relaxation time. r²SCAN usually makes a gap too narrow. HSE06 gives these bands a gap of 0.43 eV.", "The bands have a gap of 0.30 eV, against a gap of 0.32 eV without spin–orbit coupling.", "Within 0.3 eV of their top, the valence bands have maxima at a point near k = (0.38, 0, 0.98) (4 valleys, in one spin–orbit branch), at a point near k = (0.37, 0.37, 0) (4 valleys, 0.01 eV lower) and at a point near k = (0.38, 0, 0.98) (4 valleys, in one spin–orbit branch, 0.03 eV lower). Here k is in the reciprocal axes of the conventional cell. Valleys with a barrier of under 15 meV between them count as one. Where the coupling parts the spins, a valley that is named for a point may lie beside it.", "The undoped values hang on the gap, and the coefficient above all on the assumption that electrons and holes have the same relaxation time. At 300, 600 and 900 K the two sets disagree even in its sign, so the bands alone don't settle it. At 300 K they hold only for a perfect crystal, since a real one's defects can outnumber so few carriers.", "The remaining notes are on the crystal's structure and ground state.", "In r²SCAN, a gap as narrow as this crystal's is often half the real one, or less."]}, "run_times": {"this_property": ["r²SCAN+SOC single point with band energies, 5 runs (12 atoms, 75 k-points): from 24 s (bands at 20 k-points) to 90 s (bands at 124 k-points) on 16 vCPUs, summing to 6.1 min.", "BoltzTraP2, band interpolation and Boltzmann transport (12 atoms, 18 bands, 616 irreducible k-points): 13 s on 4 vCPUs (AMD EPYC).", "BoltzTraP2, band interpolation and search for valleys (12 atoms, 18 bands, 616 irreducible k-points): 9 s on 4 vCPUs (AMD EPYC).", "Together these used 1.7 vCPU-hours."]}}